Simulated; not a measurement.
{"formula": "TiSn7O16", "space_group": "Immm", "property": "relaxed structure and formation energy", "method": {"name": "r²SCAN", "program": "dft", "known_error": "On oxides and halides in our tests, it missed measured formation enthalpies by 0.07 eV per atom and volumes by 1% on average. Its competing phases and elements may have used one too. Put on one zero, their energies agreed within 0.13 meV per atom in nine of ten, but about one magnetic run in fifty ended in another state."}, "notes": ["A learned potential took the relaxation's first steps, and DFT finished it. No distortion of lower symmetry was looked for, except any that an order of spins or orbitals brings, so the crystal may be unstable against one.", "The values with spin–orbit coupling rest on a further run, with no atom moved. All the others leave it out.", "The hull is built from a list of measured and predicted phases of these elements, in the same method. Most of those were relaxed by a learned potential and then loosely by DFT, which in a few left the potential's cell as it was.", "In our tests the cohesive energies of 22 transition metals missed by 0.4 eV per atom on average, and a compound carries its elements' errors in proportion.", "A label such as Sn1 counts that element's sites, in the structure's order.", "The formation energy is relative to ω-Ti (lower in r²SCAN than its usual form), grey Sn and O₂ molecules.", "Our list of phases has no other structure of this formula, so none was compared.", "The gap in r²SCAN is typically 20 to 30% too narrow, by our tests."], "caution": "Some of these results are doubtful; see the notes after them.", "values": {"formation_energy_eV_per_atom": -2.037, "energy_above_hull_meV_per_atom": 15, "cohesive_energy_eV_per_atom": 5.08, "band_gap_eV": 2.33, "density_g_per_cm3": 6.61, "volume_Å3_per_atom": 11.88, "magnetic_order": "none", "formation_energy_with_spin_orbit_eV_per_atom": -2.03, "band_gap_with_spin_orbit_eV": 2.33, "dimensions_of_bonding": 3, "is_polar": false, "nearest_neighbours_Å": {"Ti–O": 1.98, "Sn–O": 2.04}, "neighbours": {"Ti": "6 O (4 at 1.98 and 2 at 2.00 Å) [TiO₆ octahedron, angles 81 to 99°]", "Sn1, Sn2, Sn3 and Sn4": "6 O at 2.04 to 2.08 Å [SnO₆ octahedron, angles 76 to 103°]", "O1 and O3": "1 Ti at 1.98 to 2.00 Å and 2 Sn at 2.07 to 2.08 Å", "O2, O4 and O5": "3 Sn at 2.04 to 2.07 Å"}, "shortest_distances_of_other_pairs_Å": {"Sn–Sn": 3.14, "Ti–Sn": 3.14}, "lowest_mixture_of_other_formulas": [{"formula": "SnO2", "space_group": "P4_2/mnm", "share_of_atoms": 0.875, "formation_energy_eV_per_atom": -1.869, "structure_is_from": "the Materials Project"}, {"formula": "TiO2", "space_group": "I4_1/amd", "share_of_atoms": 0.125, "formation_energy_eV_per_atom": -3.326, "structure_is_from": "the Materials Project"}], "energy_above_that_mixture_meV_per_atom": 15}, "structure": {"cell": {"a": 6.7, "b": 6.708, "c": 12.692}, "sites": [["Ti", "2a", 0, 0, 0], ["Sn", "2c", 0.5, 0.5, 0], ["Sn", "4i", 0, 0, 0.2474], ["Sn", "4j", 0.5, 0, 0.1236], ["Sn", "4j", 0.5, 0, 0.3757], ["O", "4e", 0.2988, 0, 0], ["O", "4f", 0.1955, 0.5, 0], ["O", "8l", 0, 0.1904, 0.1189], ["O", "8l", 0, 0.1944, 0.374], ["O", "8m", 0.3058, 0, 0.2499]], "relaxed_in": "r²SCAN", "before_relaxation": {"source": "an ordered model of a disordered alloy, made by putting other elements into a structure from the Materials Project or the Crystallography Open Database and relaxing it with the learned potential PET-OMat", "space_group": "Immm", "cell": {"a": 6.803, "b": 6.811, "c": 12.831}, "sites": [["Ti", "2a", 0, 0, 0], ["Sn", "2c", 0.5, 0.5, 0], ["Sn", "4i", 0, 0, 0.2473], ["Sn", "4j", 0.5, 0, 0.1233], ["Sn", "4j", 0.5, 0, 0.3756], ["O", "4e", 0.299, 0, 0], ["O", "4f", 0.1949, 0.5, 0], ["O", "8l", 0, 0.1892, 0.1182], ["O", "8l", 0, 0.1937, 0.374], ["O", "8m", 0.3063, 0, 0.2498]]}}, "notes_on_the_results": {"notes": ["Through its 6 O, Ti shares edges with 2 Sn, and corners with 8 Sn. Through its 6 O, Sn1 shares edges with 2 Sn, and corners with 8 Sn (Sn–O–Sn 128 to 130°). Through its 6 O, Sn2 shares edges with 1 Ti and 1 Sn, and corners with 8 Sn (Sn–O–Sn 126 to 130°). Through their 6 O, Sn3 and Sn4 each share edges with 2 Sn, and corners with 2 Ti and 6 Sn (Sn–O–Sn 126 to 130°).", "The TiO₂ in the mixture lies 14 meV per atom below its usual form, which is in space group P4_2/mnm (COD 9001681).", "No moments survive from a start with parallel spins.", "Whether the band gap is direct is left open, since the calculated cell is nearly 4 copies of a smaller one, whose bands it folds together."]}, "run_times": {"relaxation_and_ground_state": ["The learned potential PET-MAD, first guess at the structure, which DFT may not use (24 atoms): 10 s on 4 vCPUs (Intel Xeon).", "r²SCAN single point, 3 runs (24 atoms): from 6 s (3×3×3 k-mesh) to 24 s (128 k-points) on 4 vCPUs, summing to 39 s.", "r²SCAN relaxation (24 atoms, 32 k-points, 5 steps): 18 s on 4 vCPUs (Intel Xeon 6975P-C).", "r²SCAN single point with band energies (24 atoms, 32 k-points, bands at 60 k-points): 9 s on 16 vCPUs (AMD EPYC).", "r²SCAN single point with band energies (24 atoms, 32 k-points, bands at 4 k-points): 8 s on 4 vCPUs (AMD EPYC).", "r²SCAN+SOC single point with band energies (24 atoms, 3×3×3 k-mesh, bands at 10 k-points): 15 s on 16 vCPUs (AMD EPYC).", "Together these used 11 vCPU-minutes."]}}